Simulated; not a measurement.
{"material": "amorphous Co₈₃B₁₇", "nominal_atomic_percent": {"B": 17.0, "Co": 83.0}, "how_its_cells_were_made": "The learned potential PET-OMat-S 1.0 cooled 4 melts of about 100 atoms (starting temperature 2500 to 2700 K) at 68 to 74 K/ps, with its pressure corrected to DFT's, to 45% of their starting temperature, and then to 300 K in a few ps. VASP, in r²SCAN at one k-point, with collinear spin from a ferromagnetic start, then relaxed each glass's atoms and volume at 0 K. So fast a quench leaves more disorder than a real glass has, and the composition may really crystallise or unmix.", "cell": "Number 3 of 4. One cell's values scatter about the glass's.", "atoms_in_the_cell": {"B": 17, "Co": 83}, "structure": {"method": "A learned potential's quench, relaxed in r²SCAN by VASP.", "cubic_cell_side_angstrom": 9.993, "positions_angstrom": {"B": [[3.64, 7.57, 0.85], [5.24, 8.53, 0.9], [9.85, 1.39, 6.03], [1.28, 2.59, 1.23], [8.11, 9.5, 9.9], [4.01, 6.64, 3.41], [1.4, 9.44, 0.02], [8.58, 7.95, 2.35], [7.45, 1.72, 2.34], [7.02, 4.7, 3.48], [0.86, 6.56, 0.84], [1.92, 6.1, 6.02], [4.82, 7.54, 6.91], [8.82, 4.41, 0.96], [9.67, 0.35, 7.37], [7.29, 5.34, 7.99], [8.5, 7.97, 9.03]], "Co": [[0.82, 0.58, 1.79], [7.66, 3.75, 9.3], [1.65, 5.13, 9.55], [7.76, 6.03, 2.12], [5.23, 4.66, 2.22], [1.67, 2.2, 5.48], [6.66, 7.34, 8.32], [2.06, 7.53, 9.51], [9.32, 2.42, 1.69], [5.47, 4.15, 4.83], [2.7, 6.08, 1.88], [3.63, 3.8, 6.22], [9.6, 1.29, 3.97], [5.78, 0.42, 1.69], [5.15, 3.78, 8.22], [5.48, 3.12, 0.47], [8.43, 7.05, 4.26], [0.19, 3.3, 9.53], [0.24, 8.56, 8.07], [4.86, 0.27, 3.96], [4.02, 8.67, 2.6], [4.08, 5.3, 0.0], [3.59, 2.16, 4.37], [6.73, 7.6, 5.83], [0.86, 6.34, 7.75], [0.29, 6.73, 2.73], [8.72, 2.15, 7.97], [5.45, 2.41, 2.97], [7.65, 5.18, 5.48], [4.48, 7.44, 9.0], [4.6, 8.15, 4.91], [6.6, 8.4, 3.05], [9.16, 4.52, 3.46], [3.76, 1.75, 7.22], [7.28, 3.62, 1.8], [5.23, 6.78, 1.71], [3.37, 0.03, 5.78], [1.07, 9.82, 5.84], [9.44, 3.26, 5.56], [1.42, 4.14, 6.95], [3.48, 4.27, 3.55], [5.97, 6.32, 4.01], [3.41, 1.27, 1.98], [2.2, 0.21, 3.7], [2.9, 3.39, 8.7], [1.56, 5.21, 4.07], [4.52, 9.47, 7.81], [7.53, 2.86, 4.18], [4.38, 1.48, 9.46], [7.47, 1.52, 0.14], [3.09, 3.52, 1.25], [0.72, 4.58, 1.65], [7.14, 0.49, 3.95], [1.12, 1.9, 7.7], [9.15, 4.57, 7.61], [7.24, 7.89, 0.73], [2.27, 7.67, 4.14], [0.46, 7.66, 5.63], [3.28, 5.7, 7.76], [1.43, 2.79, 3.21], [9.91, 5.52, 5.58], [2.24, 9.86, 8.11], [8.61, 6.95, 7.13], [2.75, 7.88, 6.82], [8.41, 9.97, 1.88], [5.61, 5.66, 6.82], [8.6, 9.16, 5.52], [7.9, 9.57, 7.88], [9.03, 6.01, 9.63], [6.02, 9.71, 6.13], [5.58, 1.96, 5.59], [1.86, 8.43, 1.86], [3.77, 6.0, 5.31], [7.82, 1.31, 6.03], [2.08, 1.49, 9.85], [6.44, 5.52, 0.04], [9.77, 0.62, 9.51], [6.06, 9.64, 9.48], [6.25, 1.53, 7.96], [3.52, 9.48, 0.25], [0.06, 8.95, 3.51], [7.02, 3.5, 6.82], [9.76, 8.27, 0.62]]}}, "density": {"method": "The volume that VASP's r²SCAN gave after the learned potential's quench.", "known_error": "Against 31 measured amorphous metals it was 3% high on average, and its root-mean-square error in a change was 9%.", "g_per_cm3": 8.45}}